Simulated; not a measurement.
{"formula": "PrFe4P12", "space_group": "Im-3", "property": "relaxed structure and ground state", "method": {"name": "r²SCAN", "program": "our DFT code", "in_general": "The crystal is relaxed with density functional theory in our DFT code, a plane-wave PAW code, using r²SCAN, a meta-GGA functional, with spin. DFT starts from a learned potential's guess (PET-MAD or PET-OMat) where that lies near the starting structure, and from the starting structure too where the guess goes far. A few collinear magnetic orders are tried wherever a moment survives, and the relaxation keeps the starting symmetry unless such an order lowers it. All this is at 0 K, for perfectly ordered crystals, without zero-point energy, spin–orbit coupling, a Hubbard U or long-range dispersion forces.", "caveats": ["Holding 4f in the core leaves false steps in formation energy. Beyond La's own error against measurement, our sesquioxides in plain r²SCAN are bound too weakly by 0.4 eV for each Pr, 0.25 for Nd and 0.1 for Sm, and too strongly by up to 0.1 for Tb to Er and 0.2 for Tm.", "A frozen 4f shell overstates the lanthanides' contraction. In our r²SCAN tests against measured cells, insulators' volumes were typically 2% too large with Pr or Nd and 1 to 2% too small with Dy to Tm, against 0.5% too large with Y, La or Lu.", "Our PAW files hold the 4f electrons of Pr in the core, as those of a trivalent ion, so its 4f moments and levels are left out unless a method treats that shell by name."]}, "notes": ["Pr is calculated as trivalent, with its 4f electrons held in the core, so their moment and levels are left out. Its PAW file is pslibrary's, regenerated by Quantum ESPRESSO 7.5's atomic code with an added f projector that was set by agreement with VASP."], "caution": "Some of these results are doubtful; see the notes after them.", "structure": {"cell": {"a": 7.798}, "sites": [["Pr", "2a", 0, 0, 0], ["Fe", "8c", 0.25, 0.25, 0.25], ["P", "24g", 0, 0.1511, 0.3536]], "relaxed_in": "r²SCAN", "starting_structure": "a measured one from the Crystallography Open Database", "before_relaxation": {"space_group": "Im-3", "cell": {"a": 7.813}, "sites": [["Pr", "2a", 0, 0, 0], ["Fe", "8c", 0.25, 0.25, 0.25], ["P", "24g", 0, 0.1508, 0.3521]]}}, "values": {"volume_Å3_per_atom": 13.95, "density_g_per_cm3": 5.16, "formation_energy_eV_per_atom": -0.538, "band_gap_eV": 0.0, "magnetic_order_without_4f_moments": "none"}, "measured": ["Measured at an unlisted temperature: a = 7.813 Å (Journal of Alloys and Compounds 323, 516, 2001; COD 1526596). The relaxed volume is 0.6% smaller. In the measured cell, the relaxed fractional coordinates put every atom within 0.02 Å of its measured place."], "notes_on_the_results": {"notes": ["Relaxed PrFe₄P₁₂: space group Im-3, 17 atoms in the primitive cell, 13.95 Å³ per atom, 5.16 g/cm³", "Neighbours: Pr has 12 P at 3.00 Å and 8 Fe at 3.38 Å [distorted PrP₁₂ icosahedron]. Fe has 6 P at 2.25 Å and 2 Pr at 3.38 Å [FeP₆ octahedron, angles 82 to 98°]. P has 2 Fe at 2.25 Å, 2 P at 2.28 and 2.36 Å and 1 Pr at 3.00 Å. The shortest Fe–Fe distance is 3.90 Å.", "Formation energy: −0.538 eV per atom, from double hcp Pr (space group P6_3/mmc), ferromagnetic bcc Fe (space group Im-3m) and black P (space group Cmce; measured enthalpies usually start from red P or else from white P, which lies higher).", "Holding 4f in the core leaves false steps in formation energy. Beyond La's own error against measurement, our sesquioxides in plain r²SCAN are bound too weakly by 0.4 eV for each Pr, 0.25 for Nd and 0.1 for Sm, and too strongly by up to 0.1 for Tb to Er and 0.2 for Tm. Gd's and Lu's, with 4f in the valence, are 0.15 and 0.2 too weak on that scale. The steps are smaller in alloys. The energy above competing phases mostly cancels these steps. r²SCAN puts the magnetic metals Cr, Fe and Co too low in energy beside many of their compounds, so one that has been made can seem unstable, most of all where that element is among its competing phases. In our tests, the formation energies of CoSb, Co₂P, Zr₂Co, HfCo₂, FeGe, FeSi and Cr₃Si lay about 0.1 to 0.2 eV per atom above measured ones, but those of Pt's alloys with Cr or Fe (CrPt₃, FePt, FePt₃ and Fe₃Pt) lay about as far below. A frozen 4f shell overstates the lanthanides' contraction. In our r²SCAN tests against measured cells, insulators' volumes were typically 2% too large with Pr or Nd and 1 to 2% too small with Dy to Tm, against 0.5% too large with Y, La or Lu.", "Magnetism: no moments. No lower state came from starting with parallel or opposed spins. The first, coarse run had moments, which died in the relaxation. Pr's 4f moment is left out, since its 4f electrons are held in the core.", "Band gap (r²SCAN): none, so it is a metal. The density of states at the Fermi level, averaged over about 0.1 eV, is 0.37 per eV per atom."], "on_the_method": {"caveats": ["The steps are smaller in alloys. The energy above competing phases mostly cancels these steps. r²SCAN puts the magnetic metals Cr, Fe and Co too low in energy beside many of their compounds, so one that has been made can seem unstable, most of all where that element is among its competing phases. In our tests, the formation energies of CoSb, Co₂P, Zr₂Co, HfCo₂, FeGe, FeSi and Cr₃Si lay about 0.1 to 0.2 eV per atom above measured ones, but those of Pt's alloys with Cr or Fe (CrPt₃, FePt, FePt₃ and Fe₃Pt) lay about as far below."]}}, "run_times": {"this_calculation": ["Our DFT code, r²SCAN single point, 7 runs (17 atoms): from 11 s (4×4×4 k-mesh, spin-polarised) to 77 s (108 k-points, spin-polarised, light settings) on 4 vCPUs (Intel Xeon), summing to 3.2 min.", "Our DFT code, r²SCAN single point, 2 runs (spin-polarised, light settings): 13 s (17 atoms, 5×5×5 k-mesh) and 42 s (34 atoms, 54 k-points) on 16 vCPUs.", "Our DFT code, r²SCAN relaxation, 4 runs (17 atoms, 6×6×6 k-mesh, spin-polarised): from 16 s (5 steps) to 65 s (7 steps) on 16 vCPUs (Intel Xeon), summing to 2.6 min.", "Our DFT code, r²SCAN single point (34 atoms, 54 k-points, spin-polarised, light settings): 26 s on 16 vCPUs (AMD EPYC).", "Our DFT code, r²SCAN single point with band energies (17 atoms, 6×6×6 k-mesh, bands at 57 k-points): 17 s on 16 vCPUs (AMD EPYC).", "Together these used 81 vCPU-minutes."]}}